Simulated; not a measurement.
{"formula": "Bi", "space_group": "Pmmn", "property": "plasma frequency and Fermi velocity", "method": {"name": "r²SCAN+rVV10", "program": "The DFT code and BoltzTraP2 26.3.1", "known_error": "In our tests on 28 metals, its plasma frequencies missed the measured ones by 13% in the median and were mostly too high, most of all in the magnets Fe and FeSn, at 1.7 and 2.6 times the measured."}, "caution": "Some of these results are doubtful; see the notes after them.", "values": {"plasma_frequency_eV": null, "rms_fermi_velocity_1e5_m_per_s": null, "resistivity_times_mean_free_path_1e-16_ohm_m2": null}, "structure": {"origin_choice": 2, "cell": {"a": 4.545, "b": 19.316, "c": 4.748}, "sites": [["Bi", "2a", 0.25, 0.25, 0.1598], ["Bi", "2b", 0.25, 0.75, 0.2783], ["Bi", "4e", 0.25, 0.0828, 0.2016], ["Bi", "4e", 0.25, 0.5854, 0.3653]], "relaxed_in": "r²SCAN+rVV10", "starting_structure": "a calculated one from the Alexandria database"}, "ground_state": {"method": "r²SCAN+rVV10", "program": "dft", "energy_above_hull_meV_per_atom": 36, "magnetic_order": "none"}, "notes_on_the_results": {"notes": ["The sums over the Fermi surface are at 300 K, without spin–orbit coupling. The plasma frequency is Drude's, unscreened. All electrons are taken to have one mean free path λ, which isn't calculated. Correlations that make electrons heavier are left out. The figures below failed a check, so they are only a guide, and aren't given as values.", "The plasma frequency is 6.68 eV along b, 2.21 along a and 1.71 along c, with a root mean square of 4.18. The root-mean-square velocity is 9.49 × 10⁵ m/s. On their own k-mesh, these sums have 0.26 states per eV and atom at the Fermi level.", "The resistivity times λ is 13.3 × 10⁻¹⁶ Ω m² along b, 76.7 along a and 117 along c, with a harmonic mean of 31.0.", "These figures aren't settled: between the two densest k-meshes that were used, the lowest, the middle and the highest plasma frequency differ by 0.07, 0.10 and 0.50 eV, and their root mean square by 7%.", "A check of the slopes at some points suggests that the interpolation makes the plasma frequency about 5% too low.", "The remaining notes are on the crystal's structure and ground state.", "Another structure of this formula, a measured one (COD 9009658) in space group R-3m, lies 36 meV per atom below the crystal."]}, "run_times": {"this_property": ["r²SCAN+rVV10 single point with band energies, 23 runs (12 atoms, 100 k-points): from 14 s (bands at 45 k-points) to 96 s (bands at 1,435 k-points) on 16 vCPUs (AMD EPYC), summing to 22 min.", "BoltzTraP2, band interpolation and Boltzmann transport, 5 runs (12 atoms): from 5 s (8 bands, 45 irreducible k-points) to 18 s (10 bands, 1,620 irreducible k-points) on 4 vCPUs (Intel Xeon), summing to 49 s.", "BoltzTraP2, band interpolation and Boltzmann transport, 2 runs (12 atoms, 10 bands): 85 s (4,340 irreducible k-points) and 8.2 min (11,480 irreducible k-points) on 32 vCPUs.", "Together these used 11 vCPU-hours."]}}